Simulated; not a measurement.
{"formula": "Rb2Tc3Se6", "space_group": "C2/c", "property": "refractive index and optical absorption", "method": {"name": "r²SCAN+rVV10 by independent particles, moved to HSE06's gap, without excitons, local fields, phonons or spin–orbit coupling", "program": "dft", "known_error": "In our tests on 54 crystals with direct gaps over 1.2 eV, it missed the refractive index measured below the gap by 3% on average, while Abbe numbers were about a quarter too high, and absorption near the edge was often only half the measured."}, "notes": ["The onsets share the error of HSE06's gap. In our tests on 150 semiconductors to which it gave 1 to 4 eV, HSE06 missed the measured gap by 0.3 eV on average, and was up to about 1 eV too narrow in ionic ones.", "Coordinates of k are in the reciprocal axes of the conventional cell."], "caution": "The crystal's structure or ground state is in some doubt; see the notes after the results.", "structure": {"cell": {"a": 17.592, "b": 10.067, "c": 12.435, "beta": 91.29}, "sites": [["Rb", "4e", 0, 0.1245, 0.25], ["Rb", "4e", 0, 0.7241, 0.25], ["Rb", "8f", 0.1101, 0.2462, 0.0198], ["Tc", "8f", 0.1607, 0.3431, 0.4763], ["Tc", "8f", 0.2097, 0.1745, 0.6226], ["Tc", "8f", 0.2115, 0.1111, 0.4171], ["Se", "8f", 0.0336, 0.4645, 0.4207], ["Se", "8f", 0.0875, 0.131, 0.517], ["Se", "8f", 0.1506, 0.0787, 0.7986], ["Se", "8f", 0.1638, 0.4039, 0.6708], ["Se", "8f", 0.1678, 0.2817, 0.2817], ["Se", "8f", 0.2402, 0.4562, 0.9367]], "relaxed_in": "r²SCAN+rVV10", "starting_structure": "a calculated one from the Materials Project"}, "values": {"refractive_index_at_long_wavelengths": 3.08, "electronic_permittivity": 9.5, "refractive_index_at_589_nm": 3.92, "refractive_index_at_589_nm_by_polarisation": {"along a": 3.6, "along b": 3.95, "perpendicular to the ab plane": 4.19}, "birefringence_at_long_wavelengths": 0.129, "birefringence_at_589_nm": 0.594, "abbe_number": null, "onset_of_direct_absorption_at_1_per_μm_eV": 1.71, "onset_above_band_gap_eV": 0.18, "onset_of_direct_absorption_at_10_per_μm_eV": 2.07, "direct_absorption_at_589_nm_per_μm": 12, "efficiency_of_an_ideal_solar_cell_0.5_μm_thick_by_direct_absorption_percent": 26.3}, "ground_state": {"method": "r²SCAN+rVV10", "program": "dft", "energy_above_hull_meV_per_atom": 0, "magnetic_order": "none"}, "notes_on_the_results": {"notes": ["Every transition is moved up by 0.44 eV, which makes the least direct gap 1.53 eV, as in HSE06. That is also its band gap.", "The transition across r²SCAN+rVV10's least direct gap, at the zone-boundary point k = (1, 0, 0), is forbidden or nearly so: its Kane energy 2|p|²/m is under 0.01 eV. The first transition at that point whose mean Kane energy is 1 eV or more lies 1.02 eV higher.", "Some polarisation reaches 1 per μm at 1.60 eV, and at 1.79 eV all of them do, a spread of 0.19 eV. The first polarisation lies at 43° from c and the last at 39° from a, 87° apart.", "Up to 9 eV, the mean ε₂, smoothed by 0.1 eV, has peaks of 11 at 3.1 eV, 13 at 4.6 eV and 5.1 at 7.3 eV.", "Light of 589 nm lies above the direct gap, so the index there is the real part of a complex one, which we haven't tested and which can change fast with the wavelength. The mean index doesn't rise from 656 nm to 486, where it is 3.82 and 3.62, so it has no Abbe number.", "Sunlight (AM1.5G) offers 28.1 mA/cm² above the band gap of 1.53 eV, of which a film 500 nm thick on a mirror, with no reflection at its front, absorbs 23.3. With only the radiative loss of a perfect absorber with that gap, a film's efficiency would be 26.3%.", "The remaining notes are on the crystal's structure and ground state.", "At its size, the gap in r²SCAN+rVV10 is typically 20 to 40% too narrow, by our tests, and can be under half the real one."]}, "run_times": {"this_property": ["HSE06 single point with band energies (44 atoms, 6 k-points, bands at 4 k-points): 1.9 min on 32 vCPUs (Intel Xeon).", "r²SCAN+rVV10 single point with independent-particle optics (44 atoms, 18 k-points, 577 bands, k·p interpolation between the k-points): 3.7 min on 16 vCPUs (Intel Xeon).", "r²SCAN+rVV10 single point with independent-particle optics (44 atoms, 18 k-points, 1 k-point for the optics, 125 empty bands): 2.0 min on 16 vCPUs (Intel Xeon).", "Together these used 2.5 vCPU-hours."]}}